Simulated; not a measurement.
{"formula": "Zr3Ru2Si4", "space_group": "C2/m", "property": "band gap", "method": {"name": "HSE06, without phonons or spin–orbit coupling", "program": "dft", "known_error": "In our tests HSE06 closed several narrow gaps, of up to 0.3 eV, and an optical one of 0.75 eV. A zero can also be false where the real crystal has a lower symmetry."}, "structure": {"cell": {"a": 10.169, "b": 4.018, "c": 7.714, "beta": 110.24}, "sites": [["Zr", "2a", 0, 0, 0], ["Zr", "4i", 0.3765, 0, 0.3033], ["Ru", "4i", 0.3155, 0, 0.6435], ["Si", "4i", 0.0862, 0, 0.4057], ["Si", "4i", 0.2814, 0, 0.9295]], "relaxed_in": "r²SCAN", "starting_structure": "a calculated one from the Alexandria database"}, "values": {"band_gap_eV": 0.0}, "ground_state": {"method": "r²SCAN", "program": "dft", "energy_above_hull_meV_per_atom": 76, "band_gap_eV": 0.0, "magnetic_order": "none"}, "run_times": {"this_property": ["HSE06 single point with band energies (9 atoms, 98 k-points, bands at 14 k-points): 24 s on 16 vCPUs (Intel Xeon)."]}}